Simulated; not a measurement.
{"formula": "LaPdZn11", "space_group": "C2/m", "property": "plasma frequency and Fermi velocity", "method": {"name": "r²SCAN", "program": "The DFT code and BoltzTraP2 26.3.1", "known_error": "In our tests on 28 metals, its plasma frequencies missed the measured ones by 13% in the median and were mostly too high, most of all in the magnets Fe and FeSn, at 1.7 and 2.6 times the measured."}, "notes": ["BoltzTraP2 interpolated the bands from 6280 irreducible k-points. The sums over the Fermi surface are at 300 K, without spin–orbit coupling. The plasma frequency is Drude's, unscreened. All electrons are taken to have one mean free path λ, which isn't calculated. Correlations that make electrons heavier are left out."], "values": {"plasma_frequency_eV": 4.79, "rms_fermi_velocity_1e5_m_per_s": 6.45, "resistivity_times_mean_free_path_1e-16_ohm_m2": 15.2, "lowest_plasma_frequency_eV": 4.16, "highest_plasma_frequency_eV": 5.56, "resistivity_times_mean_free_path_along_best_axis_1e-16_ohm_m2": 12.6, "resistivity_times_mean_free_path_along_worst_axis_1e-16_ohm_m2": 17.6}, "structure": {"cell": {"a": 5.061, "b": 12.791, "c": 6.84, "beta": 111.58}, "sites": [["La", "2a", 0, 0, 0], ["Pd", "2c", 0, 0, 0.5], ["Zn", "2d", 0, 0.5, 0.5], ["Zn", "4e", 0.25, 0.25, 0], ["Zn", "8j", 0.1118, 0.386, 0.2272], ["Zn", "8j", 0.1691, 0.1774, 0.3581]], "relaxed_in": "r²SCAN", "starting_structure": "a calculated one from the Alexandria database"}, "ground_state": {"method": "r²SCAN", "program": "dft", "energy_above_hull_meV_per_atom": 41, "magnetic_order": "none"}, "notes_on_the_results": {"notes": ["The plasma frequency is 5.56 eV at 3° from a, 4.55 at 3° from the normal to the ab plane and 4.16 along b, with a root mean square of 4.79. On their own k-mesh, these sums have 0.33 states per eV and atom at the Fermi level.", "The resistivity times λ is 12.6 × 10⁻¹⁶ Ω m² at 3° from a, 16.3 at 3° from the normal to the ab plane and 17.6 along b, with a harmonic mean of 15.2."]}, "run_times": {"this_property": ["r²SCAN single point with band energies, 13 runs (13 atoms, 240 k-points): from 15 s (bands at 114 k-points) to 59 s (bands at 1,570 k-points) on 16 vCPUs, summing to 7.8 min.", "BoltzTraP2, band interpolation and Boltzmann transport, 4 runs (13 atoms): from 8 s (6 bands, 114 irreducible k-points) to 29 s (7 bands, 2,215 irreducible k-points) on 4 vCPUs (AMD EPYC), summing to 64 s.", "BoltzTraP2, band interpolation and Boltzmann transport (13 atoms, 7 bands, 6,280 irreducible k-points): 1.9 min on 32 vCPUs (AMD EPYC).", "Together these used 3.2 vCPU-hours."]}}